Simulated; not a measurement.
{"formula": "Ba7Ca2Mn3V2O20", "space_group": "R-3m", "property": "lattice thermal conductivity", "of": {"temperature_K": 300}, "method": {"name": "harmonic phonons by finite displacements in r²SCAN+U", "program": "Our DFT code for the forces and phonopy 4.13 for the interpolation, with our own scripts for the force constants and sums", "known_error": "In our tests of r²SCAN, 11 of 136 crystals with a measured structure had an imaginary mode, and in 7 crystals whose lowest mode was at 20i to 73i cm⁻¹, VASP's lay within 9 cm⁻¹ of it."}, "notes": ["Its magnetic state has less symmetry than its space group, as has any distortion that comes with it, which can split modes, and where it makes two kinds of one named point, the softer is listed.", "The remaining notes are on the crystal's structure and ground state.", "In our tests on oxides, the gap in r²SCAN with a U missed measured ones by 0.5 eV on average, and was about as often too wide as too narrow.", "r²SCAN+U can choose the wrong magnetic order, or give one to a crystal that really has none."], "caution": "Some of these results are doubtful; see the notes after them.", "values": {"conductivity_W_per_m_K": null}, "structure": {"cell": {"a": 5.839, "c": 51.516}, "sites": [["Ba", "3a", 0, 0, 0], ["Ba", "6c", 0, 0, 0.1456], ["Ba", "6c", 0, 0, 0.2264], ["Ba", "6c", 0, 0, 0.3885], ["Ca", "6c", 0, 0, 0.0746], ["Mn", "3b", 0, 0, 0.5], ["Mn", "6c", 0, 0, 0.451], ["V", "6c", 0, 0, 0.3029], ["O", "6c", 0, 0, 0.3355], ["O", "18h", 0.1462, 0.8538, 0.4768], ["O", "18h", 0.1527, 0.8473, 0.5689], ["O", "18h", 0.1594, 0.8406, 0.7088]], "relaxed_in": "r²SCAN+U (U = 1.7 eV on Mn and 1 eV on V)", "starting_structure": "a calculated one from the Materials Project"}, "ground_state": {"method": "r²SCAN+U", "program": "our DFT code", "energy_above_hull_meV_per_atom": 0, "magnetic_order": "antiferromagnetic"}, "notes_on_the_results": {"notes": ["No conductivity was calculated, since the Boltzmann equation needs every phonon to be real.", "There are imaginary modes at 2 of the 6 wavevectors that were calculated. The lowest calculated mode is 23i cm⁻¹ at Γ. It has 67% of its kinetic energy on Ba and 32% on O, and moves the atoms mostly perpendicular to c. O moves furthest. So the crystal would probably distort at 0 K, unless zero-point motion prevents it. Heat can make such a structure stable, which harmonic phonons can't show."]}, "run_times": {"this_property": ["Our DFT code, r²SCAN+U single point, 270 runs (spin-polarised): from 51 s (68 atoms, 32 k-points) to 3.7 min (136 atoms, 16 k-points) on 16 vCPUs, summing to 11 h.", "Our DFT code, PBEsol+U single point, 2 runs (68 atoms, spin-polarised): 18 s (12 k-points) and 51 s (40 k-points) on 16 vCPUs (AMD EPYC).", "Our DFT code, PBEsol+U relaxation (68 atoms, 12 k-points, spin-polarised, 8 steps): 42 s on 16 vCPUs (AMD EPYC).", "Our DFT code, PBEsol+U single point with band energies, 2 runs (68 atoms, 40 k-points, spin-polarised): 74 s (bands at 20 k-points) and 97 s (bands at 45 k-points) on 16 vCPUs (AMD EPYC).", "Our DFT code, PBEsol+U DFPT permittivity and Born charges with their ground state (68 atoms, 18 k-points, further k-points of its own for the field's response, spin-polarised): 4.1 min on 16 vCPUs (AMD EPYC).", "phonopy, phonon spectrum and thermal properties from given force constants (34 atoms): 11 s on 4 vCPUs (AMD EPYC).", "phonopy, phonon density of states from given force constants (34 atoms): 4 s on 4 vCPUs (AMD EPYC).", "Together these used 180 vCPU-hours."]}}